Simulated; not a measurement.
{"material": "amorphous Al₆₁P₁₇B₁₄Si₈ oxide", "nominal_atomic_percent": {"Al": 22.51, "B": 5.17, "O": 63.1, "P": 6.27, "Si": 2.95}, "how_its_cells_were_made": "The learned potential PET-MAD-S 1.6 cooled 6 melts of about 100 atoms (starting temperature 3400 to 3900 K) at 94 to 110 K/ps, with its pressure corrected to DFT's, to 45% of their starting temperature, and then to 300 K in a few ps. VASP, in r²SCAN+rVV10 without spin, then relaxed each glass's atoms and volume at 0 K. Springs kept the hot anions from pairing. So fast a quench leaves more disorder than a real glass has, and the composition may really crystallise or unmix.", "cell": "Number 2 of 6. One cell's values scatter about the glass's.", "atoms_in_the_cell": {"Al": 22, "B": 5, "O": 64, "P": 7, "Si": 3}, "structure": {"method": "A learned potential's quench, last relaxed in r²SCAN+rVV10 by our DFT code.", "cubic_cell_side_angstrom": 10.545, "positions_angstrom": {"Al": [[2.98, 10.17, 7.29], [5.84, 0.73, 6.09], [3.45, 3.75, 9.22], [0.18, 2.02, 10.03], [7.43, 7.84, 5.85], [6.53, 9.55, 1.07], [1.73, 7.73, 8.63], [5.83, 5.69, 4.81], [2.93, 9.06, 0.06], [9.66, 10.37, 0.86], [8.96, 5.7, 9.6], [6.43, 4.41, 9.83], [2.25, 8.5, 4.6], [2.64, 2.69, 3.49], [8.01, 2.76, 0.71], [5.61, 3.59, 7.0], [1.29, 7.39, 1.53], [5.57, 9.26, 8.49], [5.39, 1.2, 0.02], [6.17, 1.94, 2.98], [8.8, 5.79, 3.85], [9.94, 7.63, 6.42]], "B": [[2.98, 1.22, 10.4], [4.29, 2.97, 5.1], [7.67, 5.99, 7.47], [1.91, 6.51, 6.17], [10.09, 9.29, 8.95]], "O": [[5.05, 4.08, 8.57], [2.21, 6.99, 3.15], [9.2, 1.46, 0.21], [0.15, 8.4, 8.05], [0.8, 2.64, 3.72], [2.55, 1.1, 2.6], [1.82, 7.6, 10.38], [8.2, 4.36, 0.01], [5.38, 5.67, 0.08], [1.34, 9.84, 3.94], [9.05, 7.19, 10.43], [8.88, 9.12, 6.12], [1.69, 1.19, 10.18], [0.93, 7.29, 5.55], [7.32, 3.51, 6.68], [8.82, 7.04, 5.05], [3.76, 0.14, 0.15], [2.93, 2.93, 5.18], [4.17, 7.88, 0.71], [0.11, 2.27, 8.29], [5.76, 10.06, 4.82], [10.34, 8.11, 2.02], [10.24, 4.82, 4.36], [0.64, 3.29, 6.17], [0.14, 5.27, 9.41], [6.05, 8.88, 2.64], [7.35, 0.74, 6.97], [9.17, 2.67, 4.93], [4.6, 2.59, 3.64], [2.47, 4.79, 10.21], [6.8, 1.88, 4.66], [5.06, 7.62, 8.98], [8.95, 9.97, 8.61], [2.39, 3.28, 7.92], [8.31, 9.33, 1.32], [2.59, 4.48, 3.02], [6.89, 8.78, 7.37], [6.46, 2.62, 10.28], [7.34, 5.46, 8.67], [4.85, 2.16, 6.26], [4.98, 4.33, 5.53], [7.4, 4.7, 4.35], [8.28, 6.57, 2.4], [3.85, 2.31, 10.21], [6.76, 6.22, 6.47], [2.09, 6.44, 7.49], [2.73, 8.95, 6.17], [6.13, 10.21, 9.9], [1.85, 1.03, 6.98], [2.76, 5.84, 5.26], [6.58, 7.84, 0.39], [2.73, 9.23, 8.79], [0.78, 5.69, 1.3], [4.75, 10.42, 7.43], [6.03, 7.63, 4.73], [5.96, 0.72, 1.66], [0.51, 3.42, 0.47], [0.21, 0.43, 2.06], [7.51, 2.81, 2.33], [2.09, 9.33, 1.66], [8.96, 6.5, 7.52], [4.54, 5.95, 3.56], [3.88, 8.7, 3.85], [0.07, 9.64, 10.13]], "P": [[1.3, 2.41, 7.33], [10.53, 3.36, 4.72], [1.55, 10.48, 2.57], [5.29, 7.19, 10.46], [0.98, 4.82, 0.08], [5.36, 8.86, 3.96], [3.03, 5.76, 3.69]], "Si": [[8.09, 9.94, 7.28], [8.91, 7.68, 1.41], [7.63, 3.19, 5.13]]}}, "density": {"method": "The volume that VASP's r²SCAN+rVV10 gave after the learned potential's quench.", "known_error": "It was 4% from the measured density (root mean square) in 45 oxide glasses and dense films.", "g_per_cm3": 2.79}, "thermal_conductivity": {"method": "Calculated by the harmonic theory of Allen and Feldman, in r²SCAN+rVV10 without spin, by our plane-wave PAW DFT code. That relaxed the cell's atoms again at its volume, to 0.003 eV/Å, and found its force constants by perturbation theory, at 500 eV and Γ. They were interpolated to 4×4×4 wavevectors, with the long-ranged forces of the Born charges. A mode's diffusivity sums its couplings to the others by the heat flux, and we gave that sum's delta function a Gaussian's standard deviation of 1.6 meV, which is four spacings of the lower half of the modes. The modes have Bose–Einstein statistics, and the structure is frozen at every temperature. Anharmonicity, the long free paths of sound waves, any electrons' heat and a film's interfaces are left out.", "known_error": "It usually reads low, and it failed its check on films. For about 55 bulk oxide glasses at room temperature, it gave a median 0.8 of the measured value, and 0.65 to 1.1 for eight in ten. About a quarter of those were measured as diffusivities, which we multiplied by our own heat capacities. For 19 oxide and nitride films the median was 0.8 too, but that range was 0.5 to 1.6, and it predicted the changes between one laboratory's films no better than assuming none. In–Zn and In–Ga–Zn oxides read 0.45 to 0.75, and no oxide of Hf or Zr could be checked. Other temperatures are nearly unchecked, and the cold values can be much lower still, as Si₃N₄'s was at 100 K.", "at_300_k_w_per_m_k": 1.02, "along_x_y_and_z_at_300_k_w_per_m_k": [1.12, 0.998, 0.929], "by_temperature_w_per_m_k": {"100 K": 0.445, "150 K": 0.659, "200 K": 0.817, "250 K": 0.931, "300 K": 1.02, "400 K": 1.13, "500 K": 1.19, "600 K": 1.23}}, "dielectric_response": {"method": "Perturbation theory in r²SCAN+rVV10 by our DFT code, on a shifted 2×2×2 mesh, with the ions' part from the harmonic modes at Γ. One soft mode can dominate that part in a cell.", "known_error": "These weren't themselves checked against measurements. In 356 oxide cells both constants were a median 2% above those of a method in VASP, whose static constant erred by about 25% against measured oxides. That one was 1.6 to 1.8 times too high for five of nine films with much La or Zr, and only 0.4 to 0.6 of the four highest measured constants, those of Nb₂O₅, SrTa₂O₆, LaLuO₃ and a bismuth borate.", "electronic_dielectric_constant": 2.54, "static_dielectric_constant": 6.25, "mean_born_charges_e": {"Al": 2.81, "B": 2.16, "O": -1.68, "P": 3.61, "Si": 3.15}}, "run_times": ["r²SCAN+rVV10 relaxation, perturbation theory with a field and Allen–Feldman sums in our DFT code (101 atoms): 340 s on 16 vCPUs (AMD EPYC)."]}